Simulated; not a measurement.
{"material": "amorphous Hf₀.₉Sc₀.₁O₁.₉₅ on GaN", "family": "amorphous insulators on GaN and silicon carbide", "design": {"channel": "GaN", "host": "Hf", "guest": "Sc", "share": 0.1, "nitrogen": 0}, "what": "one periodic stack of amorphous Hf₀.₉Sc₀.₁O₁.₉₅ and GaN(0001), with two interfaces", "formula": "Ga120Hf32Sc4H18N120O79", "method": "Quenched from the melt with the learned potential PET-MAD, and partly relaxed in r²SCAN with the channel's inner planes held. The barriers use this stack's line-up, HSE06 edges for the channel, and dielectric-dependent PBE0 edges for the vibrating glass. The channel is two mirrored halves, whose backs are capped with hydrogen and face each other across a gap.", "check_against_measurements": {"summary": "Barriers for holes were compared with 18 photoemission values from three groups, mostly of simple oxides on GaN. A change of insulator within one group's values was 0.63 eV off, against 1.03 eV for predicting no change, but among the metal oxides alone it was hardly better than predicting no change. Barriers for electrons failed the same check (1.6 eV off, no better than no change), and oxynitrides, the interface's own dipole and the other properties are unchecked.", "properties": {"barrier for holes": {"bar": "missed, with an error in a change of 0.63 eV, where 0.5 was allowed and predicting no change gives 1.03", "least_change_taken_as_resolved": "0.65 eV"}}, "failed": {"barrier for electrons": "an error in a change of 1.63 eV, against a bar of 0.50 and 1.60 for predicting no change"}}, "known_limit": "Against 12 measured cases on GaN and SiC, ten of this method's conduction edges were within about 0.8 eV, as often high as low. MgO's was about 3 eV too low, and that of an oxide of Al and Ti 1.5 eV too high. So a change in the barrier for electrons between insulators was no better than predicting none.", "caveats": ["By our own rule, a cell is partly crystallised if its cations' strongest Bragg peak is over half a perfect crystal's. Glassy ones have 0.15 to 0.4 of it, and some lie between.", "The hybrid's gaps of these glasses can miss those of real films by about 2 eV either way. Silica's is 9.9 eV against a measured 8.9 (Afanas'ev and Stesmans, 2000), and MgO's barriers on GaN are 2.3 eV for holes and 0.1 for electrons, against a measured 1.2 and 2.8 (Supardan and colleagues, 2019)."], "against_photoemission": "This very pair wasn't compared. In the check's HfO₂ on GaN, the barrier for holes is 0.31 eV above the median of 2 series of measurements (whose values span 1.3 eV). This design may miss by another amount.", "quench_ps": 13.8, "partly_crystallised": false, "strongest_bragg_peak_of_the_cations": 0.25, "barriers_ev": {"electrons": 1.772, "holes": 1.134}, "r2scan_gap_at_one_k_point_ev": 2.343, "largest_force_left_ev_angstrom": 0.246, "structure_from_learned_potential": {"lattice_angstrom": [[9.567, 5.524, 0.0], [-9.567, 5.524, 0.0], [0.0, 0.0, 44.329]], "sites_fractional": [["Ga", 0.0024, 0.4985, 0.6311], ["Ga", 0.1643, 0.8323, 0.6333], ["Ga", 0.9986, 0.9988, 0.6341], ["Ga", 0.1637, 0.3294, 0.6325], ["Ga", 0.335, 0.6677, 0.6304], ["Ga", 0.3346, 0.1666, 0.6345], ["Ga", 0.498, 0.4982, 0.6316], ["Ga", 0.667, 0.8328, 0.6326], ["Ga", 0.5013, 0.0017, 0.6328], ["Ga", 0.6692, 0.3359, 0.6329], ["Ga", 0.832, 0.6658, 0.633], ["Ga", 0.8342, 0.1668, 0.6318], ["N", 0.1671, 0.6684, 0.618], ["N", 0.3319, 0.9982, 0.6192], ["N", 0.1673, 0.1637, 0.6193], ["N", 0.3306, 0.4972, 0.618], ["N", 0.5016, 0.836, 0.6179], ["N", 0.5013, 0.3326, 0.6186], ["N", 0.6658, 0.6655, 0.6184], ["N", 0.8351, 0.0001, 0.6183], ["N", 0.6672, 0.1686, 0.6184], ["N", 0.8342, 0.5014, 0.6184], ["N", 0.9984, 0.8325, 0.619], ["N", 0.0006, 0.3302, 0.6171], ["Ga", 0.1666, 0.6673, 0.5741], ["Ga", 0.3331, 0.9998, 0.5749], ["Ga", 0.1668, 0.1659, 0.575], ["Ga", 0.3326, 0.499, 0.574], ["Ga", 0.5008, 0.8343, 0.5741], ["Ga", 0.5001, 0.3328, 0.5745], ["Ga", 0.6668, 0.6667, 0.5744], ["Ga", 0.8341, 0.0001, 0.5745], ["Ga", 0.6668, 0.1671, 0.5743], ["Ga", 0.833, 0.5001, 0.5744], ["Ga", 0.9998, 0.8335, 0.5748], ["Ga", 0.0002, 0.3325, 0.5737], ["N", 0.0, 0.5, 0.5599], ["N", 0.1667, 0.8333, 0.5599], ["N", 0.0, 0.0, 0.5599], ["N", 0.1667, 0.3333, 0.5599], ["N", 0.3333, 0.6667, 0.5599], ["N", 0.3333, 0.1667, 0.5599], ["N", 0.5, 0.5, 0.5599], ["N", 0.6667, 0.8333, 0.5599], ["N", 0.5, 0.0, 0.5599], ["N", 0.6667, 0.3333, 0.5599], ["N", 0.8333, 0.6667, 0.5599], ["N", 0.8333, 0.1667, 0.5599], ["Ga", 0.0, 0.5, 0.5158], ["Ga", 0.1667, 0.8333, 0.5158], ["Ga", 0.0, 0.0, 0.5158], ["Ga", 0.1667, 0.3333, 0.5158], ["Ga", 0.3333, 0.6667, 0.5158], ["Ga", 0.3333, 0.1667, 0.5158], ["Ga", 0.5, 0.5, 0.5158], ["Ga", 0.6667, 0.8333, 0.5158], ["Ga", 0.5, 0.0, 0.5158], ["Ga", 0.6667, 0.3333, 0.5158], ["Ga", 0.8333, 0.6667, 0.5158], ["Ga", 0.8333, 0.1667, 0.5158], ["N", 0.1667, 0.6667, 0.5013], ["N", 0.3333, 1.0, 0.5013], ["N", 0.1667, 0.1667, 0.5013], ["N", 0.3333, 0.5, 0.5013], ["N", 0.5, 0.8333, 0.5013], ["N", 0.5, 0.3333, 0.5013], ["N", 0.6667, 0.6667, 0.5013], ["N", 0.8333, 1.0, 0.5013], ["N", 0.6667, 0.1667, 0.5013], ["N", 0.8333, 0.5, 0.5013], ["N", 0.0, 0.8333, 0.5013], ["N", 1.0, 0.3333, 0.5013], ["Ga", 0.1667, 0.6667, 0.4572], ["Ga", 0.3333, 1.0, 0.4572], ["Ga", 0.1667, 0.1667, 0.4572], ["Ga", 0.3333, 0.5, 0.4572], ["Ga", 0.5, 0.8333, 0.4572], ["Ga", 0.5, 0.3333, 0.4572], ["Ga", 0.6667, 0.6667, 0.4572], ["Ga", 0.8333, 1.0, 0.4572], ["Ga", 0.6667, 0.1667, 0.4572], ["Ga", 0.8333, 0.5, 0.4572], ["Ga", 0.0, 0.8333, 0.4572], ["Ga", 1.0, 0.3333, 0.4572], ["N", 0.0, 0.5, 0.4427], ["N", 0.1667, 0.8333, 0.4427], ["N", 0.0, 0.0, 0.4427], ["N", 0.1667, 0.3333, 0.4427], ["N", 0.3333, 0.6667, 0.4427], ["N", 0.3333, 0.1667, 0.4427], ["N", 0.5, 0.5, 0.4427], ["N", 0.6667, 0.8333, 0.4427], ["N", 0.5, 0.0, 0.4427], ["N", 0.6667, 0.3333, 0.4427], ["N", 0.8333, 0.6667, 0.4427], ["N", 0.8333, 0.1667, 0.4427], ["Ga", 0.0, 0.5, 0.3986], ["Ga", 0.1667, 0.8333, 0.3986], ["Ga", 0.0, 0.0, 0.3986], ["Ga", 0.1667, 0.3333, 0.3986], ["Ga", 0.3333, 0.6667, 0.3986], ["Ga", 0.3333, 0.1667, 0.3986], ["Ga", 0.5, 0.5, 0.3986], ["Ga", 0.6667, 0.8333, 0.3986], ["Ga", 0.5, 0.0, 0.3986], ["Ga", 0.6667, 0.3333, 0.3986], ["Ga", 0.8333, 0.6667, 0.3986], ["Ga", 0.8333, 0.1667, 0.3986], ["N", 0.1667, 0.6667, 0.3841], ["N", 0.3333, 1.0, 0.3841], ["N", 0.1667, 0.1667, 0.3841], ["N", 0.3333, 0.5, 0.3841], ["N", 0.5, 0.8333, 0.3841], ["N", 0.5, 0.3333, 0.3841], ["N", 0.6667, 0.6667, 0.3841], ["N", 0.8333, 1.0, 0.3841], ["N", 0.6667, 0.1667, 0.3841], ["N", 0.8333, 0.5, 0.3841], ["N", 0.0, 0.8333, 0.3841], ["N", 1.0, 0.3333, 0.3841], ["H", 0.3333, 1.0, 0.3611], ["H", 0.1667, 0.1667, 0.3611], ["H", 0.3333, 0.5, 0.3611], ["H", 0.5, 0.8333, 0.3611], ["H", 0.6667, 0.6667, 0.3611], ["H", 0.6667, 0.1667, 0.3611], ["H", 0.8333, 0.5, 0.3611], ["H", 0.0, 0.8333, 0.3611], ["H", 1.0, 0.3333, 0.3611], ["Ga", 0.9966, 0.4965, 0.9995], ["Ga", 0.1649, 0.8321, 0.0029], ["Ga", 0.0034, 0.0007, 0.9989], ["Ga", 0.1673, 0.3308, 0.9993], ["Ga", 0.3322, 0.6632, 0.0022], ["Ga", 0.3333, 0.1641, 0.0017], ["Ga", 0.5, 0.4989, 0.0002], ["Ga", 0.6687, 0.8284, 0.999], ["Ga", 0.4959, 0.9914, 0.0016], ["Ga", 0.665, 0.3286, 0.0013], ["Ga", 0.835, 0.6661, 0.0011], ["Ga", 0.8267, 0.1591, 0.9974], ["N", 0.1641, 0.6627, 0.0149], ["N", 0.3327, 0.9983, 0.0158], ["N", 0.1674, 0.1661, 0.0146], ["N", 0.3322, 0.4962, 0.0147], ["N", 0.502, 0.8284, 0.0146], ["N", 0.4993, 0.3326, 0.0144], ["N", 0.666, 0.6627, 0.0148], ["N", 0.8349, 0.9972, 0.0133], ["N", 0.6633, 0.1604, 0.0148], ["N", 0.8306, 0.4972, 0.0149], ["N", 0.999, 0.8342, 0.0153], ["N", 0.9974, 0.3271, 0.0125], ["Ga", 0.1658, 0.6655, 0.0589], ["Ga", 0.3336, 0.0001, 0.0594], ["Ga", 0.1663, 0.1665, 0.0586], ["Ga", 0.3332, 0.4989, 0.0587], ["Ga", 0.5011, 0.8329, 0.0588], ["Ga", 0.5003, 0.3337, 0.0587], ["Ga", 0.6667, 0.6665, 0.0586], ["Ga", 0.8338, 0.9999, 0.0577], ["Ga", 0.667, 0.1659, 0.0586], ["Ga", 0.8332, 0.4999, 0.0587], ["Ga", 0.9995, 0.834, 0.059], ["Ga", 0.9994, 0.332, 0.0575], ["N", 0.0, 0.5, 0.073], ["N", 0.1667, 0.8333, 0.073], ["N", 0.0, 0.0, 0.073], ["N", 0.1667, 0.3333, 0.073], ["N", 0.3333, 0.6667, 0.073], ["N", 0.3333, 0.1667, 0.073], ["N", 0.5, 0.5, 0.073], ["N", 0.6667, 0.8333, 0.073], ["N", 0.5, 0.0, 0.073], ["N", 0.6667, 0.3333, 0.073], ["N", 0.8333, 0.6667, 0.073], ["N", 0.8333, 0.1667, 0.073], ["Ga", 0.0, 0.5, 0.1172], ["Ga", 0.1667, 0.8333, 0.1172], ["Ga", 0.0, 0.0, 0.1172], ["Ga", 0.1667, 0.3333, 0.1172], ["Ga", 0.3333, 0.6667, 0.1172], ["Ga", 0.3333, 0.1667, 0.1172], ["Ga", 0.5, 0.5, 0.1172], ["Ga", 0.6667, 0.8333, 0.1172], ["Ga", 0.5, 0.0, 0.1172], ["Ga", 0.6667, 0.3333, 0.1172], ["Ga", 0.8333, 0.6667, 0.1172], ["Ga", 0.8333, 0.1667, 0.1172], ["N", 0.1667, 0.6667, 0.1316], ["N", 0.3333, 1.0, 0.1316], ["N", 0.1667, 0.1667, 0.1316], ["N", 0.3333, 0.5, 0.1316], ["N", 0.5, 0.8333, 0.1316], ["N", 0.5, 0.3333, 0.1316], ["N", 0.6667, 0.6667, 0.1316], ["N", 0.8333, 1.0, 0.1316], ["N", 0.6667, 0.1667, 0.1316], ["N", 0.8333, 0.5, 0.1316], ["N", 0.0, 0.8333, 0.1316], ["N", 1.0, 0.3333, 0.1316], ["Ga", 0.1667, 0.6667, 0.1758], ["Ga", 0.3333, 1.0, 0.1758], ["Ga", 0.1667, 0.1667, 0.1758], ["Ga", 0.3333, 0.5, 0.1758], ["Ga", 0.5, 0.8333, 0.1758], ["Ga", 0.5, 0.3333, 0.1758], ["Ga", 0.6667, 0.6667, 0.1758], ["Ga", 0.8333, 1.0, 0.1758], ["Ga", 0.6667, 0.1667, 0.1758], ["Ga", 0.8333, 0.5, 0.1758], ["Ga", 0.0, 0.8333, 0.1758], ["Ga", 1.0, 0.3333, 0.1758], ["N", 0.0, 0.5, 0.1902], ["N", 0.1667, 0.8333, 0.1902], ["N", 0.0, 0.0, 0.1902], ["N", 0.1667, 0.3333, 0.1902], ["N", 0.3333, 0.6667, 0.1902], ["N", 0.3333, 0.1667, 0.1902], ["N", 0.5, 0.5, 0.1902], ["N", 0.6667, 0.8333, 0.1902], ["N", 0.5, 0.0, 0.1902], ["N", 0.6667, 0.3333, 0.1902], ["N", 0.8333, 0.6667, 0.1902], ["N", 0.8333, 0.1667, 0.1902], ["Ga", 0.0, 0.5, 0.2344], ["Ga", 0.1667, 0.8333, 0.2344], ["Ga", 0.0, 0.0, 0.2344], ["Ga", 0.1667, 0.3333, 0.2344], ["Ga", 0.3333, 0.6667, 0.2344], ["Ga", 0.3333, 0.1667, 0.2344], ["Ga", 0.5, 0.5, 0.2344], ["Ga", 0.6667, 0.8333, 0.2344], ["Ga", 0.5, 0.0, 0.2344], ["Ga", 0.6667, 0.3333, 0.2344], ["Ga", 0.8333, 0.6667, 0.2344], ["Ga", 0.8333, 0.1667, 0.2344], ["N", 0.1667, 0.6667, 0.2488], ["N", 0.3333, 1.0, 0.2488], ["N", 0.1667, 0.1667, 0.2488], ["N", 0.3333, 0.5, 0.2488], ["N", 0.5, 0.8333, 0.2488], ["N", 0.5, 0.3333, 0.2488], ["N", 0.6667, 0.6667, 0.2488], ["N", 0.8333, 1.0, 0.2488], ["N", 0.6667, 0.1667, 0.2488], ["N", 0.8333, 0.5, 0.2488], ["N", 0.0, 0.8333, 0.2488], ["N", 1.0, 0.3333, 0.2488], ["H", 0.3333, 1.0, 0.2718], ["H", 0.1667, 0.1667, 0.2718], ["H", 0.3333, 0.5, 0.2718], ["H", 0.5, 0.8333, 0.2718], ["H", 0.6667, 0.6667, 0.2718], ["H", 0.6667, 0.1667, 0.2718], ["H", 0.8333, 0.5, 0.2718], ["H", 0.0, 0.8333, 0.2718], ["H", 1.0, 0.3333, 0.2718], ["Sc", 0.0081, 0.8307, 0.9333], ["Sc", 0.9436, 0.972, 0.872], ["O", 0.6803, 0.3436, 0.6764], ["O", 0.1199, 0.7875, 0.7345], ["Hf", 0.8224, 0.4007, 0.9285], ["O", 0.4899, 0.4985, 0.6734], ["O", 0.4859, 0.8588, 0.8333], ["O", 0.4762, 0.4772, 0.7775], ["Hf", 0.6813, 0.6444, 0.9302], ["Hf", 0.0561, 0.1649, 0.7087], ["Hf", 0.4779, 0.7433, 0.8704], ["O", 0.5824, 0.8842, 0.9031], ["O", 0.9859, 0.3028, 0.7252], ["Hf", 0.6994, 0.6059, 0.8308], ["Hf", 0.3185, 0.4996, 0.6985], ["O", 0.2855, 0.6133, 0.8489], ["O", 0.062, 0.2045, 0.7788], ["O", 0.7494, 0.0394, 0.8557], ["Sc", 0.3022, 0.7858, 0.7004], ["O", 0.494, 0.5811, 0.7239], ["O", 0.8543, 0.0415, 0.7279], ["O", 0.9214, 0.1141, 0.901], ["O", 0.7375, 0.5099, 0.9126], ["O", 0.2667, 0.3612, 0.8202], ["Hf", 0.0213, 0.7829, 0.8246], ["O", 0.4496, 0.9582, 0.9605], ["O", 0.0402, 0.0195, 0.957], ["O", 0.8439, 0.6878, 0.9595], ["O", 0.1496, 0.822, 0.6761], ["O", 0.1553, 0.8293, 0.9613], ["O", 0.6592, 0.2165, 0.9072], ["O", 0.6863, 0.4343, 0.8017], ["Hf", 0.2112, 0.9806, 0.7592], ["O", 0.9995, 0.4687, 0.6709], ["O", 0.4032, 0.1926, 0.9033], ["O", 0.5724, 0.3602, 0.7296], ["O", 0.5, 0.8691, 0.7224], ["O", 0.1237, 0.0042, 0.9031], ["O", 0.3189, 0.652, 0.9602], ["Hf", 0.3082, 0.7163, 0.807], ["O", 0.9101, 0.39, 0.7702], ["Sc", 0.1562, 0.1363, 0.8177], ["Hf", 0.2038, 0.1747, 0.9309], ["Hf", 0.8722, 0.4256, 0.8131], ["O", 0.0981, 0.0135, 0.7278], ["O", 0.1078, 0.9682, 0.8477], ["O", 0.3424, 0.1636, 0.959], ["Hf", 0.5092, 0.9709, 0.7606], ["O", 0.9595, 0.4058, 0.8963], ["O", 0.5131, 0.0156, 0.6752], ["O", 0.3647, 0.1718, 0.6751], ["Hf", 0.9135, 0.2352, 0.8628], ["O", 0.6901, 0.0143, 0.781], ["O", 0.9013, 0.5268, 0.7226], ["Hf", 0.2558, 0.3833, 0.7747], ["O", 0.0227, 0.4399, 0.842], ["O", 0.051, 0.6458, 0.7942], ["O", 0.829, 0.8315, 0.9102], ["O", 0.7318, 0.7054, 0.7928], ["Hf", 0.1132, 0.5932, 0.8742], ["O", 0.2383, 0.3313, 0.7294], ["Hf", 0.6403, 0.0713, 0.8252], ["Hf", 0.7555, 0.9771, 0.927], ["O", 0.9652, 0.484, 0.9593], ["O", 0.2032, 0.3342, 0.9571], ["O", 0.7381, 0.2822, 0.8484], ["O", 0.5577, 0.1512, 0.7879], ["O", 0.1691, 0.32, 0.6747], ["O", 0.8274, 0.1653, 0.6738], ["O", 0.3167, 0.8796, 0.7824], ["Hf", 0.3408, 0.5147, 0.9322], ["O", 0.1836, 0.7844, 0.8481], ["O", 0.8794, 0.5848, 0.8405], ["O", 0.7592, 0.7092, 0.7305], ["O", 0.2128, 0.537, 0.7805], ["O", 0.3968, 0.0505, 0.7348], ["O", 0.5667, 0.4319, 0.858], ["Hf", 0.2736, 0.7845, 0.9344], ["O", 0.2214, 0.6019, 0.7222], ["O", 0.3244, 0.2031, 0.8509], ["O", 0.7823, 0.121, 0.9573], ["O", 0.5271, 0.6231, 0.8443], ["Hf", 0.2805, 0.0126, 0.8718], ["O", 0.5021, 0.5195, 0.9576], ["Hf", 0.5755, 0.2662, 0.8713], ["O", 0.5066, 0.6024, 0.9027], ["Hf", 0.3709, 0.4059, 0.8584], ["O", 0.475, 0.0804, 0.8515], ["O", 0.031, 0.1572, 0.8476], ["O", 0.3387, 0.6655, 0.672], ["Hf", 0.6517, 0.5466, 0.7038], ["O", 0.2843, 0.6395, 0.9035], ["Hf", 0.4928, 0.1301, 0.9365], ["Hf", 0.9953, 0.8235, 0.7016], ["O", 0.0754, 0.9324, 0.7923], ["O", 0.09, 0.7153, 0.9083], ["Hf", 0.8786, 0.1874, 0.7659], ["O", 0.2663, 0.3503, 0.9003], ["O", 0.649, 0.2989, 0.9599], ["O", 0.828, 0.67, 0.6757], ["O", 0.3122, 0.188, 0.7794], ["Hf", 0.5273, 0.31, 0.7741], ["Hf", 0.8621, 0.3531, 0.6997], ["Hf", 0.5952, 0.6822, 0.7627], ["O", 0.003, 0.9924, 0.6766], ["Hf", 0.0614, 0.5775, 0.7507], ["O", 0.852, 0.7939, 0.8462], ["Hf", 0.5108, 0.1768, 0.6998], ["Hf", 0.6886, 0.9939, 0.6994], ["O", 0.4723, 0.7592, 0.778], ["O", 0.674, 0.8482, 0.6732], ["O", 0.8508, 0.2203, 0.8117], ["O", 0.36, 0.9473, 0.9069], ["O", 0.6791, 0.8137, 0.9576], ["O", 0.6804, 0.1609, 0.7255]]}, "structure_after_r2scan": {"lattice_angstrom": [[9.567, 5.524, 0.0], [-9.567, 5.524, 0.0], [0.0, 0.0, 44.329]], "sites_fractional": [["Ga", 0.0036, 0.5, 0.6316], ["Ga", 0.1654, 0.8335, 0.6342], ["Ga", 0.001, 0.0029, 0.634], ["Ga", 0.168, 0.3319, 0.6324], ["Ga", 0.3367, 0.6682, 0.632], ["Ga", 0.3373, 0.1664, 0.6342], ["Ga", 0.5042, 0.4989, 0.6314], ["Ga", 0.67, 0.8345, 0.6327], ["Ga", 0.5026, 0.9998, 0.6342], ["Ga", 0.6699, 0.3353, 0.633], ["Ga", 0.8355, 0.6677, 0.6317], ["Ga", 0.8372, 0.168, 0.6324], ["N", 0.1696, 0.6695, 0.6187], ["N", 0.3348, 0.9979, 0.6195], ["N", 0.1706, 0.1659, 0.6191], ["N", 0.3357, 0.4998, 0.6185], ["N", 0.5026, 0.8353, 0.6184], ["N", 0.5031, 0.332, 0.6182], ["N", 0.6688, 0.6677, 0.618], ["N", 0.8369, 0.0021, 0.6181], ["N", 0.6682, 0.1673, 0.6192], ["N", 0.8351, 0.5006, 0.6181], ["N", 0.002, 0.8366, 0.6189], ["N", 0.0033, 0.3321, 0.6175], ["Ga", 0.1672, 0.6676, 0.5746], ["Ga", 0.3336, 0.9996, 0.5752], ["Ga", 0.1672, 0.1662, 0.5749], ["Ga", 0.3334, 0.4999, 0.5744], ["Ga", 0.5006, 0.8342, 0.5746], ["Ga", 0.5003, 0.3326, 0.5744], ["Ga", 0.667, 0.6672, 0.5742], ["Ga", 0.8342, 0.0004, 0.5745], ["Ga", 0.6665, 0.1665, 0.5748], ["Ga", 0.8331, 0.4998, 0.5743], ["Ga", 0.0008, 0.8344, 0.5748], ["Ga", 0.0004, 0.3328, 0.5741], ["N", 0.0, 0.5, 0.5599], ["N", 0.1667, 0.8333, 0.5599], ["N", 0.0, 0.0, 0.5599], ["N", 0.1667, 0.3333, 0.5599], ["N", 0.3333, 0.6667, 0.5599], ["N", 0.3333, 0.1667, 0.5599], ["N", 0.5, 0.5, 0.5599], ["N", 0.6667, 0.8333, 0.5599], ["N", 0.5, 0.0, 0.5599], ["N", 0.6667, 0.3333, 0.5599], ["N", 0.8333, 0.6667, 0.5599], ["N", 0.8333, 0.1667, 0.5599], ["Ga", 0.0, 0.5, 0.5158], ["Ga", 0.1667, 0.8333, 0.5158], ["Ga", 0.0, 0.0, 0.5158], ["Ga", 0.1667, 0.3333, 0.5158], ["Ga", 0.3333, 0.6667, 0.5158], ["Ga", 0.3333, 0.1667, 0.5158], ["Ga", 0.5, 0.5, 0.5158], ["Ga", 0.6667, 0.8333, 0.5158], ["Ga", 0.5, 0.0, 0.5158], ["Ga", 0.6667, 0.3333, 0.5158], ["Ga", 0.8333, 0.6667, 0.5158], ["Ga", 0.8333, 0.1667, 0.5158], ["N", 0.1667, 0.6667, 0.5013], ["N", 0.3333, 1.0, 0.5013], ["N", 0.1667, 0.1667, 0.5013], ["N", 0.3333, 0.5, 0.5013], ["N", 0.5, 0.8333, 0.5013], ["N", 0.5, 0.3333, 0.5013], ["N", 0.6667, 0.6667, 0.5013], ["N", 0.8333, 1.0, 0.5013], ["N", 0.6667, 0.1667, 0.5013], ["N", 0.8333, 0.5, 0.5013], ["N", 0.0, 0.8333, 0.5013], ["N", 1.0, 0.3333, 0.5013], ["Ga", 0.1667, 0.6667, 0.4572], ["Ga", 0.3333, 1.0, 0.4572], ["Ga", 0.1667, 0.1667, 0.4572], ["Ga", 0.3333, 0.5, 0.4572], ["Ga", 0.5, 0.8333, 0.4572], ["Ga", 0.5, 0.3333, 0.4572], ["Ga", 0.6667, 0.6667, 0.4572], ["Ga", 0.8333, 1.0, 0.4572], ["Ga", 0.6667, 0.1667, 0.4572], ["Ga", 0.8333, 0.5, 0.4572], ["Ga", 0.0, 0.8333, 0.4572], ["Ga", 1.0, 0.3333, 0.4572], ["N", 0.0, 0.5, 0.4427], ["N", 0.1667, 0.8333, 0.4427], ["N", 0.0, 0.0, 0.4427], ["N", 0.1667, 0.3333, 0.4427], ["N", 0.3333, 0.6667, 0.4427], ["N", 0.3333, 0.1667, 0.4427], ["N", 0.5, 0.5, 0.4427], ["N", 0.6667, 0.8333, 0.4427], ["N", 0.5, 0.0, 0.4427], ["N", 0.6667, 0.3333, 0.4427], ["N", 0.8333, 0.6667, 0.4427], ["N", 0.8333, 0.1667, 0.4427], ["Ga", 0.0, 0.5, 0.3986], ["Ga", 0.1667, 0.8333, 0.3986], ["Ga", 0.0, 0.0, 0.3986], ["Ga", 0.1667, 0.3333, 0.3986], ["Ga", 0.3333, 0.6667, 0.3986], ["Ga", 0.3333, 0.1667, 0.3986], ["Ga", 0.5, 0.5, 0.3986], ["Ga", 0.6667, 0.8333, 0.3986], ["Ga", 0.5, 0.0, 0.3986], ["Ga", 0.6667, 0.3333, 0.3986], ["Ga", 0.8333, 0.6667, 0.3986], ["Ga", 0.8333, 0.1667, 0.3986], ["N", 0.1667, 0.6667, 0.3841], ["N", 0.3333, 1.0, 0.3841], ["N", 0.1667, 0.1667, 0.3841], ["N", 0.3333, 0.5, 0.3841], ["N", 0.5, 0.8333, 0.3841], ["N", 0.5, 0.3333, 0.3841], ["N", 0.6667, 0.6667, 0.3841], ["N", 0.8333, 1.0, 0.3841], ["N", 0.6667, 0.1667, 0.3841], ["N", 0.8333, 0.5, 0.3841], ["N", 0.0, 0.8333, 0.3841], ["N", 1.0, 0.3333, 0.3841], ["H", 0.3333, 1.0, 0.3611], ["H", 0.1667, 0.1667, 0.3611], ["H", 0.3333, 0.5, 0.3611], ["H", 0.5, 0.8333, 0.3611], ["H", 0.6667, 0.6667, 0.3611], ["H", 0.6667, 0.1667, 0.3611], ["H", 0.8333, 0.5, 0.3611], ["H", 0.0, 0.8333, 0.3611], ["H", 1.0, 0.3333, 0.3611], ["Ga", 0.9962, 0.4979, 0.9998], ["Ga", 0.1643, 0.8352, 0.0026], ["Ga", 0.9981, 0.0025, 0.9994], ["Ga", 0.1665, 0.3352, 1.0], ["Ga", 0.331, 0.6674, 0.0019], ["Ga", 0.3287, 0.1663, 0.9987], ["Ga", 0.4986, 0.5009, 0.9996], ["Ga", 0.6676, 0.8299, 0.9995], ["Ga", 0.4959, 0.9974, 0.0009], ["Ga", 0.6644, 0.333, 0.0016], ["Ga", 0.8334, 0.6658, 0.9994], ["Ga", 0.8272, 0.1632, 0.9987], ["N", 0.163, 0.6658, 0.015], ["N", 0.3315, 0.0024, 0.0153], ["N", 0.1648, 0.1677, 0.0141], ["N", 0.3327, 0.5009, 0.0146], ["N", 0.5016, 0.833, 0.0142], ["N", 0.4957, 0.3334, 0.0139], ["N", 0.6662, 0.6639, 0.0144], ["N", 0.8313, 0.9987, 0.0142], ["N", 0.6629, 0.1645, 0.0148], ["N", 0.831, 0.5002, 0.0149], ["N", 0.9962, 0.8349, 0.0144], ["N", 0.9971, 0.3301, 0.0136], ["Ga", 0.1657, 0.6661, 0.0589], ["Ga", 0.3335, 0.0012, 0.0588], ["Ga", 0.1666, 0.1667, 0.0582], ["Ga", 0.3334, 0.4997, 0.0587], ["Ga", 0.501, 0.8337, 0.0585], ["Ga", 0.499, 0.3333, 0.0582], ["Ga", 0.6668, 0.6662, 0.0583], ["Ga", 0.8332, 0.0, 0.0581], ["Ga", 0.6666, 0.1663, 0.0586], ["Ga", 0.8332, 0.5005, 0.0586], ["Ga", 0.9987, 0.8336, 0.0585], ["Ga", 0.9994, 0.3325, 0.0579], ["N", 0.0, 0.5, 0.073], ["N", 0.1667, 0.8333, 0.073], ["N", 0.0, 0.0, 0.073], ["N", 0.1667, 0.3333, 0.073], ["N", 0.3333, 0.6667, 0.073], ["N", 0.3333, 0.1667, 0.073], ["N", 0.5, 0.5, 0.073], ["N", 0.6667, 0.8333, 0.073], ["N", 0.5, 0.0, 0.073], ["N", 0.6667, 0.3333, 0.073], ["N", 0.8333, 0.6667, 0.073], ["N", 0.8333, 0.1667, 0.073], ["Ga", 0.0, 0.5, 0.1172], ["Ga", 0.1667, 0.8333, 0.1172], ["Ga", 0.0, 0.0, 0.1172], ["Ga", 0.1667, 0.3333, 0.1172], ["Ga", 0.3333, 0.6667, 0.1172], ["Ga", 0.3333, 0.1667, 0.1172], ["Ga", 0.5, 0.5, 0.1172], ["Ga", 0.6667, 0.8333, 0.1172], ["Ga", 0.5, 0.0, 0.1172], ["Ga", 0.6667, 0.3333, 0.1172], ["Ga", 0.8333, 0.6667, 0.1172], ["Ga", 0.8333, 0.1667, 0.1172], ["N", 0.1667, 0.6667, 0.1316], ["N", 0.3333, 1.0, 0.1316], ["N", 0.1667, 0.1667, 0.1316], ["N", 0.3333, 0.5, 0.1316], ["N", 0.5, 0.8333, 0.1316], ["N", 0.5, 0.3333, 0.1316], ["N", 0.6667, 0.6667, 0.1316], ["N", 0.8333, 1.0, 0.1316], ["N", 0.6667, 0.1667, 0.1316], ["N", 0.8333, 0.5, 0.1316], ["N", 0.0, 0.8333, 0.1316], ["N", 1.0, 0.3333, 0.1316], ["Ga", 0.1667, 0.6667, 0.1758], ["Ga", 0.3333, 1.0, 0.1758], ["Ga", 0.1667, 0.1667, 0.1758], ["Ga", 0.3333, 0.5, 0.1758], ["Ga", 0.5, 0.8333, 0.1758], ["Ga", 0.5, 0.3333, 0.1758], ["Ga", 0.6667, 0.6667, 0.1758], ["Ga", 0.8333, 1.0, 0.1758], ["Ga", 0.6667, 0.1667, 0.1758], ["Ga", 0.8333, 0.5, 0.1758], ["Ga", 0.0, 0.8333, 0.1758], ["Ga", 1.0, 0.3333, 0.1758], ["N", 0.0, 0.5, 0.1902], ["N", 0.1667, 0.8333, 0.1902], ["N", 0.0, 0.0, 0.1902], ["N", 0.1667, 0.3333, 0.1902], ["N", 0.3333, 0.6667, 0.1902], ["N", 0.3333, 0.1667, 0.1902], ["N", 0.5, 0.5, 0.1902], ["N", 0.6667, 0.8333, 0.1902], ["N", 0.5, 0.0, 0.1902], ["N", 0.6667, 0.3333, 0.1902], ["N", 0.8333, 0.6667, 0.1902], ["N", 0.8333, 0.1667, 0.1902], ["Ga", 0.0, 0.5, 0.2344], ["Ga", 0.1667, 0.8333, 0.2344], ["Ga", 0.0, 0.0, 0.2344], ["Ga", 0.1667, 0.3333, 0.2344], ["Ga", 0.3333, 0.6667, 0.2344], ["Ga", 0.3333, 0.1667, 0.2344], ["Ga", 0.5, 0.5, 0.2344], ["Ga", 0.6667, 0.8333, 0.2344], ["Ga", 0.5, 0.0, 0.2344], ["Ga", 0.6667, 0.3333, 0.2344], ["Ga", 0.8333, 0.6667, 0.2344], ["Ga", 0.8333, 0.1667, 0.2344], ["N", 0.1667, 0.6667, 0.2488], ["N", 0.3333, 1.0, 0.2488], ["N", 0.1667, 0.1667, 0.2488], ["N", 0.3333, 0.5, 0.2488], ["N", 0.5, 0.8333, 0.2488], ["N", 0.5, 0.3333, 0.2488], ["N", 0.6667, 0.6667, 0.2488], ["N", 0.8333, 1.0, 0.2488], ["N", 0.6667, 0.1667, 0.2488], ["N", 0.8333, 0.5, 0.2488], ["N", 0.0, 0.8333, 0.2488], ["N", 1.0, 0.3333, 0.2488], ["H", 0.3333, 1.0, 0.2718], ["H", 0.1667, 0.1667, 0.2718], ["H", 0.3333, 0.5, 0.2718], ["H", 0.5, 0.8333, 0.2718], ["H", 0.6667, 0.6667, 0.2718], ["H", 0.6667, 0.1667, 0.2718], ["H", 0.8333, 0.5, 0.2718], ["H", 0.0, 0.8333, 0.2718], ["H", 1.0, 0.3333, 0.2718], ["Sc", 0.012, 0.8331, 0.932], ["Sc", 0.9592, 0.9797, 0.8714], ["O", 0.6773, 0.3378, 0.6762], ["O", 0.0912, 0.7976, 0.7362], ["Hf", 0.8257, 0.4118, 0.9288], ["O", 0.5066, 0.4947, 0.6732], ["O", 0.4709, 0.8862, 0.8375], ["O", 0.4621, 0.5, 0.7765], ["Hf", 0.6787, 0.6482, 0.9286], ["Hf", 0.0624, 0.1844, 0.709], ["Hf", 0.4913, 0.7753, 0.8716], ["O", 0.6087, 0.8977, 0.9055], ["O", 0.9883, 0.3187, 0.726], ["Hf", 0.6962, 0.6332, 0.8265], ["Hf", 0.3517, 0.506, 0.6962], ["O", 0.2961, 0.6073, 0.8512], ["O", 0.0575, 0.2223, 0.7789], ["O", 0.7387, 0.076, 0.8598], ["Sc", 0.2997, 0.8022, 0.6998], ["O", 0.528, 0.5971, 0.7222], ["O", 0.863, 0.0572, 0.7293], ["O", 0.9594, 0.1255, 0.906], ["O", 0.7242, 0.5048, 0.9074], ["O", 0.2613, 0.3793, 0.8188], ["Hf", 0.0211, 0.7955, 0.8238], ["O", 0.4558, 0.9793, 0.9597], ["O", 0.0069, 0.0169, 0.957], ["O", 0.8402, 0.6707, 0.957], ["O", 0.1516, 0.8275, 0.6765], ["O", 0.1572, 0.8376, 0.9611], ["O", 0.6678, 0.2359, 0.9082], ["O", 0.6847, 0.4585, 0.7988], ["Hf", 0.2072, 0.9902, 0.7595], ["O", 0.9957, 0.4764, 0.6716], ["O", 0.43, 0.2383, 0.9015], ["O", 0.5601, 0.3502, 0.7303], ["O", 0.5446, 0.8641, 0.7307], ["O", 0.132, 0.0181, 0.9047], ["O", 0.322, 0.6683, 0.9601], ["Hf", 0.2907, 0.7224, 0.8105], ["O", 0.8965, 0.3987, 0.7688], ["Sc", 0.1537, 0.1534, 0.8171], ["Hf", 0.1449, 0.1818, 0.9286], ["Hf", 0.8678, 0.4494, 0.8116], ["O", 0.1117, 0.0413, 0.7272], ["O", 0.1248, 0.977, 0.8482], ["O", 0.3264, 0.1691, 0.9566], ["Hf", 0.4991, 0.9667, 0.7637], ["O", 0.9611, 0.4143, 0.8957], ["O", 0.5103, 0.0024, 0.6773], ["O", 0.3694, 0.1686, 0.6747], ["Hf", 0.9142, 0.2583, 0.8588], ["O", 0.683, 0.0311, 0.784], ["O", 0.8673, 0.524, 0.7212], ["Hf", 0.2431, 0.4067, 0.7746], ["O", 0.0245, 0.4651, 0.8404], ["O", 0.0215, 0.6534, 0.792], ["O", 0.8362, 0.8303, 0.9092], ["O", 0.7228, 0.7304, 0.7881], ["Hf", 0.1219, 0.602, 0.8753], ["O", 0.2479, 0.3588, 0.7293], ["Hf", 0.6295, 0.1002, 0.8274], ["Hf", 0.7789, 0.9853, 0.9301], ["O", 0.9692, 0.4809, 0.9596], ["O", 0.1959, 0.3486, 0.9579], ["O", 0.7446, 0.3162, 0.8478], ["O", 0.5444, 0.1616, 0.7861], ["O", 0.1831, 0.3316, 0.6744], ["O", 0.8375, 0.1723, 0.6745], ["O", 0.3024, 0.8849, 0.7849], ["Hf", 0.3413, 0.5273, 0.9324], ["O", 0.1695, 0.7584, 0.8444], ["O", 0.8642, 0.6035, 0.8393], ["O", 0.8034, 0.739, 0.7257], ["O", 0.1929, 0.5532, 0.7818], ["O", 0.3818, 0.0105, 0.7311], ["O", 0.5498, 0.4494, 0.8515], ["Hf", 0.2891, 0.8114, 0.934], ["O", 0.2163, 0.6408, 0.7254], ["O", 0.2929, 0.2298, 0.8543], ["O", 0.794, 0.1289, 0.9583], ["O", 0.5527, 0.6741, 0.8452], ["Hf", 0.3035, 0.0684, 0.8731], ["O", 0.5018, 0.5273, 0.9572], ["Hf", 0.6084, 0.3316, 0.8746], ["O", 0.5039, 0.6054, 0.9021], ["Hf", 0.3621, 0.4392, 0.8578], ["O", 0.4871, 0.1393, 0.8512], ["O", 0.0123, 0.1538, 0.8463], ["O", 0.3446, 0.6666, 0.6741], ["Hf", 0.6896, 0.5566, 0.7054], ["O", 0.3035, 0.6729, 0.9038], ["Hf", 0.4901, 0.155, 0.9358], ["Hf", 0.9875, 0.842, 0.7024], ["O", 0.073, 0.9484, 0.7923], ["O", 0.0954, 0.7267, 0.908], ["Hf", 0.8714, 0.1993, 0.7663], ["O", 0.2488, 0.3719, 0.9001], ["O", 0.6528, 0.3174, 0.9602], ["O", 0.8368, 0.6755, 0.6733], ["O", 0.3068, 0.1957, 0.7792], ["Hf", 0.5185, 0.327, 0.7746], ["Hf", 0.858, 0.3526, 0.6994], ["Hf", 0.5784, 0.709, 0.7607], ["O", 0.0032, 0.0106, 0.6764], ["Hf", 0.0434, 0.5938, 0.7494], ["O", 0.8592, 0.8225, 0.8422], ["Hf", 0.5091, 0.1746, 0.7014], ["Hf", 0.6966, 0.9966, 0.7009], ["O", 0.4579, 0.7675, 0.7835], ["O", 0.6801, 0.8556, 0.6731], ["O", 0.8475, 0.2405, 0.8125], ["O", 0.3683, 0.9772, 0.9064], ["O", 0.6893, 0.8151, 0.9582], ["O", 0.6819, 0.165, 0.7243]]}, "definitions": "The barrier for holes is the channel's valence edge less the insulator's, and that for electrons is the insulator's conduction edge less the channel's. By our own rule, the glass's valence edge passes over one filled level for every 20 anions, which in oxides usually puts it 0.2 to 0.7 eV under the highest, and with nitrogen can put it further. Its conduction edge passes over up to as many empty levels that are spread over fewer than ten atoms.", "run_times": ["r²SCAN and HSE06 on the channel's crystal (4 atoms): 11 s on 16 vCPUs (Intel Xeon).", "melt, quench and vibrations of the glass with PET-MAD, 6 runs (106 atoms): 2,211 to 2,326 s each on 4 vCPUs (AMD EPYC).", "r²SCAN relaxation of the glass in the DFT code, 6 runs (106 atoms): 157 to 809 s each on 16 vCPUs (AMD EPYC, Intel Xeon).", "levels of the glass in the DFT code, once with HSE06 and twice with dielectric-dependent PBE0, 6 runs (106 atoms): 526 to 819 s each on 16 vCPUs (AMD EPYC, Intel Xeon).", "melt and quench of the insulator on the channel with PET-MAD, 10 runs (283 atoms): 843 to 2,110 s each on 16 vCPUs (AMD EPYC, Intel Xeon).", "r²SCAN relaxation of the stack in the DFT code, 10 runs (373 atoms): 414 to 1,133 s each on 16 vCPUs (AMD EPYC, Intel Xeon)."]}